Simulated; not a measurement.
{"formula": "Hf4GaSiC2", "space_group": "P-6m2", "property": "Bader charges", "method": {"name": "r²SCAN, with Bader's analysis of the density", "program": "our DFT code", "known_error": "In our tests on over 100 crystals, our DFT code's and VASP's mean charges of an element differed by 0.01 e in the median, and by about 0.3 e at most, in perchlorates, where our DFT code's match a calculation with all the electrons."}, "notes": ["A Bader charge is not an oxidation state: in a salt it's usually smaller, and in an alloy it also counts how the atoms share the space.", "Our own script averages the atoms' charges, and gives any maximum of the density on a bond between two like atoms of a non-metal or metalloid to those atoms.", "Electrons between the atoms, as in an electride, count as an atom's unless the density has a maximum there.", "The values leave out spin–orbit coupling."], "structure": {"cell": {"a": 3.277, "c": 13.609}, "sites": [["Hf", "2g", 0, 0, 0.3477], ["Hf", "2h", "1/3", "2/3", 0.1632], ["Ga", "1a", 0, 0, 0], ["Si", "1d", "1/3", "2/3", 0.5], ["C", "2i", "2/3", "1/3", 0.2543]], "relaxed_in": "r²SCAN", "starting_structure": "a calculated one from the Open Quantum Materials Database"}, "values": {"mean_charges_e": {"Hf": 1.7, "Ga": -1.11, "Si": -1.21, "C": -2.23}, "mean_basin_volumes_Å3": {"Hf": 13.2, "Ga": 23.6, "Si": 22.5, "C": 13.8}}, "ground_state": {"method": "r²SCAN", "program": "our DFT code", "energy_above_hull_meV_per_atom": 85, "magnetic_order": "none"}, "run_times": {"this_property": ["Our DFT code, r²SCAN single point with Bader charges (8 atoms, 900 k-points): 42 s on 4 vCPUs (AMD EPYC)."]}}